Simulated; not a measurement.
{"formula": "Zn0.125Cu0.875WO4", "space_group": "P2/c", "property": "random alloy", "of": {"alloy": "Zn1-xCuxWO4", "x": 0.875}, "method": {"name": "r²SCAN on a special quasirandom cell of 96 atoms, at 0 K and without the entropy of mixing; the gap is HSE06's without spin–orbit coupling, from that cell's highest filled level to its lowest empty one", "program": "The DFT code, and icet 4.0 for the arrangement", "known_error": "In our tests on nine magnetic oxides of copper, HSE06's gap was always wider than the measured one, by 1.4 eV on average."}, "notes": ["The gap is that of one small arrangement, whose outermost levels may lie on a few atoms, so it can differ in a larger cell.", "In our tests two codes' mixing energies differed by up to 1.3 meV per atom, which here would be 0.07 eV in the interaction parameter.", "Without a U, r²SCAN's gap in a compound with moments on an open d shell can be several times too narrow, or missing.", "r²SCAN can choose the wrong magnetic order for an end member, or give one to a crystal that really has none.", "The cell holds only 2 Zn atoms, so it is a rough stand-in for a random alloy.", "The distances are means over each shared site's 6 nearest atoms in the structure that is given, and leave out any bond that the cell has formed since.", "The formation energy is relative to fcc Cu, hcp Zn, bcc W and O₂ molecules."], "caution": "Some of these results are doubtful; see the notes after them.", "values": {"band_gap_eV": 3.36, "mixing_energy_meV_per_atom": 2.3, "interaction_parameter_eV_per_shared_site": 0.128, "formation_energy_eV_per_atom": -1.836, "net_spin_moment_μB_per_atom": 0.0, "mean_sizes_of_spin_moments_in_atomic_spheres_μB": {"Cu": 0.68}, "density_g_per_cm3": 7.76, "volume_Å3_per_atom": 11.11, "volume_above_vegards_law_percent": 0.8, "mean_lengths_of_the_given_structures_bonds_Å": {"Zn–O": 2.15, "Cu–O": 2.12}}, "structure": {"cell": {"a": 4.711, "b": 5.862, "c": 4.875, "beta": 92.7}, "sites": [[{"Zn": 0.125, "Cu": 0.875}, "2e", 0, 0.1611, 0.25], ["W", "2f", 0.5, 0.6736, 0.25], ["O", "4g", 0.2421, 0.1336, 0.5845], ["O", "4g", 0.2842, 0.3949, 0.0615]], "relaxed_in": "r²SCAN", "starting_structure": "one between the relaxed ZnWO4 and CuWO4, both begun in the structure of ZnWO4, which is a measured one from the Crystallography Open Database"}, "ground_state": {"method": "r²SCAN", "program": "dft", "energy_above_hull_meV_per_atom": 6}, "notes_on_the_results": {"notes": ["The cell didn't keep the structure that is given, since it was strained by 7%, so its values are those of a distorted form.", "Among measured and predicted phases the hull is of WO3 (Pbcn), CuO (C2/c) and ZnWO4 (P2/c), and lies 4 meV per atom below the end members in this structure, from which the mixing energy is taken.", "The cell's spins were started in the antiferromagnetic order that was found for CuWO4. No other start was tried, so a lower state may exist, and a real alloy's spins may be disordered. The mixing energy is taken from each end member's own lowest state, which for ZnWO4 has no moments.", "The search for the arrangement kept half of the Cu atoms on the sites of each direction of spin, as a random alloy has them on average.", "The structure is the supercell's average, in ZnWO4's symmetry, and the atoms lie up to 0.25 Å from its sites. A learned potential took the relaxation's first steps, and DFT finished it."]}, "run_times": {"this_property": ["r²SCAN single point, 10 runs (12 atoms): from 5 s (48 k-points) to 17 s (90 k-points, spin-polarised, light settings) on 4 vCPUs, summing to 2.1 min.", "r²SCAN single point, 20 runs (spin-polarised): from 7 s (24 atoms, 45 k-points, light settings) to 6.6 min (96 atoms, 48 k-points) on 16 vCPUs, summing to 12 min.", "r²SCAN relaxation (12 atoms, 72 k-points, 6 steps): 8 s on 4 vCPUs (AMD EPYC 9R45).", "r²SCAN relaxation, 6 runs (spin-polarised): from 16 s (12 atoms, 144 k-points, 8 steps) to 2.4 min (96 atoms, 12 k-points, 4 steps) on 16 vCPUs, summing to 6.1 min.", "r²SCAN single point with band energies, 3 runs (12 atoms, 72 k-points): from 8 s (bands at 49 k-points) to 22 s (bands at 139 k-points) on 4 vCPUs (Intel Xeon), summing to 44 s.", "r²SCAN single point with band energies, 6 runs (spin-polarised): from 22 s (24 atoms, 144 k-points, bands at 15 k-points) to 13 min (96 atoms, 48 k-points, bands at 37 k-points) on 16 vCPUs, summing to 33 min.", "r²SCAN+SOC single point with band energies (12 atoms, 48 k-points, bands at 14 k-points): 15 s on 4 vCPUs (Intel Xeon Platinum 8488C).", "The learned potential PET-MAD, first guess at the structure, which DFT may not use (12 atoms): 12 s on 4 vCPUs (Intel Xeon).", "The learned potential PET-OMat, relaxations of the shaken end members, with the choice of their supercell (96 atoms): 49 s on 4 vCPUs (AMD EPYC).", "icet and the learned potential PET-OMat, search for a special quasirandom structure, and its relaxation to start DFT from, 2 runs (96 atoms): 42 to 80 s each on 4 vCPUs.", "r²SCAN relaxation, unconverged (96 atoms, 12 k-points, spin-polarised, 6 steps): 5.2 min on 16 vCPUs (Intel Xeon).", "HSE06 single point with band energies (96 atoms, 4 k-points, bands at 3 k-points, spin-polarised): 7.8 min on 32 vCPUs (Intel Xeon).", "Together these used 20 vCPU-hours.", "Of these, the runs added for a random alloy's supercell (methods run: r²SCAN, a learned potential, HSE06) used 20 vCPU-hours.", "A calculation may also rest on runs that weren't added for it.", "Its runs, timed or not, include those on its pure end members."]}}